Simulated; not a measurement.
{"formula": "AgCrTiS4", "space_group": "I2_12_12_1", "property": "electric field gradients and quadrupole couplings", "method": {"name": "r²SCAN", "program": "dft", "known_error": "In our tests on 74 crystals, none a known magnet or with a U, 83 quadrupole couplings lay typically 10% from the measured ones, but small ones can be far off, and in four salts with nearly degenerate d orbitals Fe's Mössbauer splittings were mostly 1.6 to 3 times too large."}, "notes": ["The gradients are for atoms at rest. Vzz is the tensor's principal value of largest size. A coupling is the size of eQVzz/h, for the isotope's tabulated quadrupole moment Q (Stone, IAEA, INDC(NDS)-0833, 2021). A site's number counts its element's sites in the structure's order.", "The gradients are those of the magnetic state, whose order, uneven filling of the orbitals or slight distortion can give a site a gradient or an asymmetry that the structure's symmetry forbids. Where it makes a site's atoms differ, the largest is given. An NQR line leaves out the hyperfine field of that order, which would split it.", "The remaining notes are on the crystal's structure and ground state.", "r²SCAN can choose the wrong magnetic order, or give one to a crystal that really has none."], "caution": "The crystal's structure or ground state is in some doubt; see the notes after the results.", "values": {"sites": {"Ag": {"Vzz_1e21_V_per_m2": -1.86, "asymmetry": 0.47}, "Cr": {"Vzz_1e21_V_per_m2": -0.95, "asymmetry": 0.28, "isotope": "53Cr", "quadrupole_coupling_size_MHz": 3.46, "highest_NQR_line_MHz": 1.75}, "Ti": {"Vzz_1e21_V_per_m2": -1.72, "asymmetry": 0.18, "Vzz_axis": "at 63° to its shortest bond (to S)", "isotope": "49Ti", "quadrupole_coupling_size_MHz": 10.3, "highest_NQR_line_MHz": 2.19}, "S1": {"Vzz_1e21_V_per_m2": -1.99, "asymmetry": 0.79, "isotope": "33S", "quadrupole_coupling_size_MHz": 3.35, "highest_NQR_line_MHz": 1.84}, "S2": {"Vzz_1e21_V_per_m2": -2.35, "asymmetry": 0.23, "isotope": "33S", "quadrupole_coupling_size_MHz": 3.94, "highest_NQR_line_MHz": 1.99}}}, "structure": {"cell": {"a": 7.219, "b": 7.321, "c": 10.19}, "sites": [["Ag", "4c", 0, 0.25, 0.1274], ["Cr", "4a", 0.4984, 0, 0.25], ["Ti", "4b", 0.25, 0.7665, 0], ["S", "8d", 0.0031, 0.4764, 0.5114], ["S", "8d", 0.2201, 0.2516, 0.7376]], "relaxed_in": "r²SCAN", "starting_structure": "a calculated one from the Materials Project"}, "ground_state": {"method": "r²SCAN", "program": "dft", "energy_above_hull_meV_per_atom": 4, "magnetic_order": "antiferromagnetic"}, "notes_on_the_results": {"notes": ["The remaining notes are on the crystal's structure and ground state.", "Calculated moments can open a gap as narrow as this crystal's in one that is really a metal, as r²SCAN's do in TaSe₂, though a real gap may also be wider."]}, "run_times": {"this_property": ["r²SCAN single point with electric field gradients (28 atoms, 72 k-points, spin-polarised): 53 s on 16 vCPUs (AMD EPYC)."]}}